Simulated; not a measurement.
{"formula": "Y8Zn2S", "space_group": "C2/m", "property": "plasma frequency and Fermi velocity", "method": {"name": "r²SCAN", "program": "The DFT code and BoltzTraP2 26.3.1", "known_error": "In our tests on 28 metals, its plasma frequencies missed the measured ones by 13% in the median and were mostly too high, most of all in the magnets Fe and FeSn, at 1.7 and 2.6 times the measured."}, "notes": ["BoltzTraP2 interpolated the bands from 514 irreducible k-points. The sums over the Fermi surface are at 300 K, without spin–orbit coupling. The plasma frequency is Drude's, unscreened. All electrons are taken to have one mean free path λ, which isn't calculated. Correlations that make electrons heavier are left out.", "These are the figures of the magnetic order that is given, and can change much with that order.", "The remaining notes are on the crystal's structure and ground state.", "r²SCAN can give a metal moments that are too large, or that the real one lacks, and can choose the wrong order."], "caution": "The crystal's structure or ground state is in some doubt; see the notes after the results.", "structure": {"cell": {"a": 17.949, "b": 3.769, "c": 9.166, "beta": 95.61}, "sites": [["Y", "4i", 0.0942, 0, 0.5345], ["Y", "4i", 0.1554, 0, 0.0025], ["Y", "4i", 0.2844, 0, 0.6656], ["Y", "4i", 0.4862, 0, 0.7833], ["Zn", "4i", 0.3311, 0, 0.2407], ["S", "2a", 0, 0, 0]], "relaxed_in": "r²SCAN", "starting_structure": "a calculated one from the Alexandria database"}, "values": {"plasma_frequency_eV": 1.74, "rms_fermi_velocity_1e5_m_per_s": 2.56, "resistivity_times_mean_free_path_1e-16_ohm_m2": 46.6, "lowest_plasma_frequency_eV": 0.65, "highest_plasma_frequency_eV": 2.77, "resistivity_times_mean_free_path_along_best_axis_1e-16_ohm_m2": 20.3, "resistivity_times_mean_free_path_along_worst_axis_1e-16_ohm_m2": 189}, "ground_state": {"method": "r²SCAN", "program": "dft", "energy_above_hull_meV_per_atom": 53, "magnetic_order": "antiferromagnetic", "kind_of_order_is_decided_in_this_method": false}, "notes_on_the_results": {"notes": ["The plasma frequency is 2.77 eV along b, 0.99 at 5° from the normal to the bc plane and 0.65 at 5° from c, with a root mean square of 1.74. On their own k-mesh, these sums have 0.50 states per eV and atom at the Fermi level.", "The resistivity times λ is 20.3 × 10⁻¹⁶ Ω m² along b, 102 at 4° from the normal to the bc plane and 189 at 4° from c, with a harmonic mean of 46.6.", "The remaining notes are on the crystal's structure and ground state.", "The magnetic order is undecided, since the lowest states are too close to rank with confidence."]}, "run_times": {"this_property": ["r²SCAN single point with band energies, 5 runs (11 atoms, 320 k-points, spin-polarised): from 67 s (bands at 69 k-points) to 2.1 min (bands at 320 k-points) on 16 vCPUs (AMD EPYC), summing to 8.2 min.", "BoltzTraP2, band interpolation and Boltzmann transport, 3 runs (11 atoms, 18 bands): from 3 s (221 irreducible k-points) to 5 s (514 irreducible k-points) on 4 vCPUs (AMD EPYC), summing to 12 s.", "Together these used 2.2 vCPU-hours."]}}